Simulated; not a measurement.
{"formula": "TaON", "space_group": "P2_1/c", "property": "point defect", "of": {"defect": "Ti on Ta's site"}, "method": {"name": "HSE06 supercell at one k-point, with the atoms relaxed from where r²SCAN left them after a search in PBEsol, and corrected for its size, with r²SCAN's changes of energy in a larger supercell of 192 atoms", "program": "VASP 6.6.1, with our DFT code for the band gap and the permittivities, and pydefect 0.10.1 for the correction", "known_error": "Only two deep acceptors' levels were checked, which were 0.06 and 0.13 eV deeper than measured; those tests had no larger supercell and no relaxation in the hybrid."}, "notes": ["Charges from +3 to −1 were calculated, in a supercell of 96 atoms whose images lie 10.4 Å apart. There, at one mean-value k-point, away from Γ, VASP relaxed 50 defect structures with PBEsol, and then, with r²SCAN, the best at each charge that the defect held. A relaxation stops, often at its first step in the second functional, once it is predicted to gain under 4 meV more in the first or 8 meV in the second, and that gain is counted. One that runs out of steps may have up to 50 meV left. The size correction (after Kumagai and Oba) uses a static permittivity of 19 to 33 by axis.", "Where Ti has a partly filled d or f shell, its levels are less sure, since its starting structures and spins come from semilocal functionals, and a hybrid too can misplace such a shell.", "This Ti has no valence electron left to give once the defect's charge is −1, so at +3 the further holes are on the host's atoms. Only the nearest neighbours are listed, so longer bonds may be left out.", "In such a compound of Ta, HSE06's gap may be too wide as well as too narrow, and the levels' depths err with it.", "The remaining notes are on the crystal's structure and ground state.", "The gap in r²SCAN is typically 20 to 30% too narrow, by our tests."], "caution": "Some of these results are doubtful; see the notes after them.", "values": {"host_band_gap_eV": 3.15, "stable_charges": null, "transition_levels": [{"charges": "+3/+2", "above_valence_band_eV": 0.7, "below_conduction_band_eV": 2.45}, {"charges": "+2/-1", "above_valence_band_eV": null, "below_conduction_band_eV": null}]}, "structure": {"cell": {"a": 4.972, "b": 5.035, "c": 5.186, "beta": 99.64}, "sites": [["Ta", "4e", 0.207, 0.0453, 0.2839], ["O", "4e", 0.4378, 0.1742, 0.653], ["N", "4e", 0.0557, 0.744, 0.5211]], "relaxed_in": "r²SCAN", "starting_structure": "a measured one from the Crystallography Open Database"}, "ground_state": {"method": "r²SCAN", "program": "our DFT code", "energy_above_hull_meV_per_atom": 0, "magnetic_order": "none"}, "notes_on_the_results": {"notes": ["VASP then relaxed the perfect cell and six of the defect's structures in HSE06, on the same lattice. The perfect cell's atoms moved by up to 0.01 Å, which gained 0.03 eV, and the defect's structures were given the same moves beforehand. The valence-band top is the perfect cell's highest level, moved by r²SCAN's step from its k-point to the true top. The gap of 3.15 eV is HSE06's by our DFT code on r²SCAN's structure, plus the 0.03 eV by which relaxing widened it at the cell's k-point. These values leave out spin–orbit coupling, which hardly changes the ground state's gap.", "The study in r²SCAN has these doubts. The closed shell at a charge of +1 came out unstable beside a stable open one, from whose structure it wasn't started. So a lower form or spin of it may have been missed, and its energy and levels aren't settled. The hybrid started only from its structures, so a level beside a charge of +1 isn't settled here either.", "With r²SCAN, VASP also relaxed the states that are stable or nearly so in a larger supercell, of 192 atoms whose images lie 13.1 Å apart, and corrected them likewise. That changed their energies by +0.21 eV at +3, +0.10 eV at +2, +0.01 eV at +1, 0.00 eV at 0 and +0.01 eV at −1. HSE06 wasn't run in that cell, and its energies at those charges are given the same changes. A still larger cell might move a level by up to as much again, either way.", "As the Fermi level rises through the gap, the defect's charge seems to go from +3 to +2, then −1. (+3/+2) lies 0.70 eV above the valence-band top and 2.45 eV below the conduction-band bottom. (+2/−1) isn't settled, and came out 1.00 eV above the valence-band top and 2.16 eV below the conduction-band bottom. It takes more than one electron at once (negative U), and there the charge +1 lies 0.11 eV higher and 0 lies 0.44 eV higher.", "Counting from the valence-band top, the study from r²SCAN's energies, in HSE06's gap of 3.12 eV on r²SCAN's structure, has (+3/+2) at 0.69 eV; (+2/−1) at 0.93 eV. Not all of that study's levels are settled.", "At a charge of −1, it has 3 O at 2.00 to 2.16 Å and 4 N at 2.05 to 2.19 Å, where Ta had 3 O at 2.01 to 2.16 Å and 4 N at 2.05 to 2.17 Å. At a charge of +2, with one unpaired electron and 70% of the atoms' spin on two N, it has 3 O at 1.94 to 1.97 Å and 4 N at 2.01 to 2.22 Å, where Ta had 3 O at 2.01 to 2.16 Å and 4 N at 2.05 to 2.17 Å, and lies 0.3 Å off the site, and two N have formed a bond of 1.37 Å. At a charge of +3, it has 3 O at 1.91 to 1.96 Å and 4 N at 2.05 to 2.24 Å, where Ta had 3 O at 2.01 to 2.16 Å and 4 N at 2.05 to 2.17 Å, and lies 0.4 Å off the site, and two N have formed a bond of 1.25 Å.", "The defect's own relaxation in HSE06 gained 0.06 eV at +3, 0.01 eV at +2, 0.01 eV at +1, 0.10 eV at 0 and 0.00 eV at −1.", "The following capture's numbers are only for information, and aren't settled, since one of its two states isn't counted as stable. At a charge of 0 the defect can capture an electron from the conduction-band bottom, which frees 2.59 eV. The atoms then move, by 2.1 amu^½ Å in mass-weighted distance, and give 0.83 eV to phonons, so the emission peaks at 1.77 eV. Of that relaxation, 0.17 eV is the correction for the cell's size, mostly for the ions' polarisation beyond it. The motion and its forces are only those within the cell. By the forces that set off that motion, the phonons' mean energy is 56 meV, and so the Huang–Rhys factor is 15. That makes the band 0.51 eV wide at half its height in the cold, and 0.57 eV at 300 K. The two states' parabolas cross 0.95 eV up, which is the classical barrier to capture without light. Any error in HSE06's gap passes into these energies. This capture is at the level (0/−1), 0.56 eV above the valence-band top and 2.59 eV below the conduction-band bottom. That isn't among the levels above, since the state at a charge of 0 misses being stable by 0.44 eV where it comes nearest. In that state, with one unpaired electron and 49% of the atoms' spin on one N, it has 3 O at 1.97 to 2.11 Å and 4 N at 2.01 to 2.43 Å, where Ta had 3 O at 2.01 to 2.16 Å and 4 N at 2.05 to 2.17 Å.", "The remaining notes are on the crystal's structure and ground state.", "Only estimates put some other structures of this formula higher, so one may still be lower. They rest partly on a stored DFT result in ABINIT's r²SCAN, shifted by a fit to the scale of our DFT code's r²SCAN, and partly on a structure that a learned potential relaxed, and DFT didn't."]}, "run_times": {"this_property": ["Our DFT code, r²SCAN single point (12 atoms, 80 k-points): 8 s on 4 vCPUs (AMD EPYC).", "Our DFT code, HSE06 single point with band energies (12 atoms, 80 k-points, bands at 5 k-points): 49 s on 16 vCPUs (AMD EPYC).", "Our DFT code, r²SCAN single point with band energies (12 atoms, 160 k-points, bands at 4 k-points): 14 s on 4 vCPUs (AMD EPYC).", "Our DFT code, r²SCAN DFPT Γ-point phonons, permittivity and Born charges with their ground state (12 atoms, 120 k-points, further k-points of its own for the field's response): 18 s on 16 vCPUs (AMD EPYC).", "pydefect, finite-size charge corrections, 68 runs: 2 to 5 s each on 4 vCPUs (AMD EPYC), summing to 3.0 min.", "Its runs, timed or not, include those on the perfect crystal, and the semilocal search for the defect's structures."]}}